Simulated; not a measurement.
{"formula": "Sr2InGa", "space_group": "P4/mmm", "property": "relaxed structure and formation energy", "method": {"name": "r²SCAN", "program": "dft", "known_error": "On alloys and other crystals with few anions or none in our tests, it missed measured formation enthalpies by 0.05 eV per atom and volumes by 1.5% on average. Its competing phases and elements may have used any of our builds. Put on one zero, their energies agreed within 0.13 meV per atom in nine of ten, but about one magnetic run in fifty ended in another state."}, "notes": ["A learned potential took the relaxation's first steps, and DFT finished it. No distortion of lower symmetry was looked for, except any that an order of spins or orbitals brings, so the crystal may be unstable against one.", "The hull is built from a list of measured and predicted phases of these elements, in the same method. Most of those were relaxed by a learned potential and then loosely by DFT, which in a few left the potential's cell as it was.", "The states at the Fermi level are averaged over about 0.1 eV.", "The formation energy is relative to fcc Sr (ferromagnetic in r²SCAN, unlike the real metal; the moments lower that metal by about 8 meV per Sr atom), tetragonal In and α-Ga.", "Our list of phases has no other structure of this formula, so none was compared."], "caution": "Some of these results are doubtful; see the notes after them.", "structure": {"cell": {"a": 3.971, "c": 7.992}, "sites": [["Sr", "2g", 0, 0, 0.2623], ["In", "1c", 0.5, 0.5, 0], ["Ga", "1d", 0.5, 0.5, 0.5]], "relaxed_in": "r²SCAN", "before_relaxation": {"source": "a calculated one from the Alexandria database", "space_group": "P4/mmm", "cell": {"a": 3.969, "c": 8.083}, "sites": [["Sr", "2g", 0, 0, 0.2628], ["In", "1c", 0.5, 0.5, 0], ["Ga", "1d", 0.5, 0.5, 0.5]]}}, "values": {"formation_energy_eV_per_atom": -0.465, "energy_above_hull_meV_per_atom": 68, "cohesive_energy_eV_per_atom": 2.67, "band_gap_eV": 0.0, "states_at_fermi_level_per_eV_per_atom": 0.31, "unenhanced_sommerfeld_coefficient_mJ_per_K2_per_mol_of_atoms": 0.73, "density_g_per_cm3": 4.74, "volume_Å3_per_atom": 31.5, "magnetic_order": "antiferromagnetic", "kind_of_order_is_decided_in_this_method": true, "net_moment_μB_per_formula_unit": 0.0, "dimensions_of_bonding": 3, "is_polar": false, "nearest_neighbours_Å": {"Sr–Ga": 3.39, "Sr–In": 3.5}, "neighbours": {"Sr": "4 Ga at 3.39 Å, 4 In at 3.50 Å and 5 Sr (1 at 3.80 and 4 at 3.97 Å)", "In": "8 Sr at 3.50 Å", "Ga": "8 Sr at 3.39 Å [cube]"}, "shortest_distances_of_other_pairs_Å": {"In–In": 3.97, "Ga–Ga": 3.97, "In–Ga": 4.0}, "lowest_mixture_of_other_formulas": [{"formula": "SrIn", "space_group": "Fdd2", "share_of_atoms": 0.5, "formation_energy_eV_per_atom": -0.564, "structure_is_from": "the Materials Project"}, {"formula": "Sr8Ga7", "space_group": "P2_13", "share_of_atoms": 0.417, "formation_energy_eV_per_atom": -0.481, "structure_is_from": "the Materials Project"}, {"formula": "SrGa2", "space_group": "P6/mmm", "share_of_atoms": 0.083, "formation_energy_eV_per_atom": -0.602, "structure_is_from": "the Materials Project"}], "energy_above_that_mixture_meV_per_atom": 68}, "notes_on_the_results": {"notes": ["Only some starts reach its moments, and DFT often gives such a metal moments that the real one lacks, so this one's may not be real."]}, "run_times": {"relaxation_and_ground_state": ["The learned potential PET-MAD, first guess at the structure, which DFT may not use (4 atoms): 13 s on 4 vCPUs (AMD EPYC).", "r²SCAN single point, 12 runs: from 6 s (4 atoms, 300 k-points, light settings) to 41 s (8 atoms, 192 k-points, spin-polarised, light settings) on 4 vCPUs (Intel Xeon), summing to 3.7 min.", "r²SCAN single point (8 atoms, 864 k-points, spin-polarised): 14 s on 16 vCPUs (Intel Xeon).", "r²SCAN relaxation (4 atoms, 294 k-points, 4 steps): 12 s on 4 vCPUs (Intel Xeon).", "r²SCAN relaxation, 3 runs: from 16 s (4 atoms, 1,690 k-points, 6 steps) to 45 s (8 atoms, 864 k-points, spin-polarised, 4 steps) on 16 vCPUs (Intel Xeon), summing to 79 s.", "r²SCAN single point with band energies, 4 runs (8 atoms, 864 k-points, spin-polarised): from 17 s (bands at 11 k-points) to 44 s (bands at 291 k-points) on 16 vCPUs (Intel Xeon), summing to 1.8 min.", "Together these used 70 vCPU-minutes."]}}